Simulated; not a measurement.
{"step": "CH3NH2* → CH3NH* + H*", "face": "tetragonal MoSi₂(112)", "about": "Part of a network of reactions for the thermal atomic layer deposition of MoSi2 on itself. The slab was cut from the crystal at rev-vdW-DF2's lattice (a = 3.215, c = 7.867 Å), and is 8.3 Å thick, with its lowest 57% of atoms held and Si outermost. In rev-vdW-DF2 it had the lowest surface energy of 19 endings of 9 low-index faces that aren't polar, each in its smallest cell, at chemical potentials midway between those of the film's equilibria with its two neighbouring solids. In rev-vdW-DF2's tests of this slab with Cl, CO and an adatom, a finer k-mesh than the energies' moved an energy of adsorption by up to 0.02 eV (1.8%), a wider cell (where the site was the same) by 0.03 eV (2.3%), and more held layers by 0.09 eV (7.4%), where the percentages are of those energies' mean size. Its outer atoms shift off their symmetric places, in patterns that lie within 0.02 eV a cell of one another. The film is taken to be this form of the crystal, though it may grow in another, or be amorphous.", "method": "Plane-wave PAW DFT in our DFT code. rev-vdW-DF2 made the structures and vibrations, from starts that learned potentials proposed, and r²SCAN+rVV10, optB88-vdW and RPBE are single points on those structures. optB88-vdW is close kin to rev-vdW-DF2, so their agreement shows little, and RPBE has no dispersion, so it binds large fragments too weakly. A star marks what is adsorbed. Each fragment is alone in its cell on a clean face, where a film that grows is crowded and rough. Energies are electronic, with no zero-point energy unless they say so. The slab is Mo24Si60, with its lowest 48 atoms held, in a cell of 1.24 nm² by 25 Å, with a dipole correction. Its k-mesh is 2×2 shifted for structures and 3×3 for energies, which are extrapolated from a Gaussian smearing of 0.2 eV. Each energy had a search for lower electronic states. rev-vdW-DF2's also tested for a magnet, and the other methods have spin only where it found one. Wavenumbers are with the slab held still, so by the reduced mass the stretch of a bond to one of its atoms is too low, by up to about half where that atom is much the lighter. Reactants and products are each at their lowest found, and apart, from runs that aren't among those timed here. Free molecules and solids were relaxed in rev-vdW-DF2 too, in cells and meshes of their own, and each method has one cutoff for them and the slab. Atoms count as bonded within 1.22 times the sum of their covalent radii plus 0.1 Å, and hollows of different stacking aren't told apart.", "search": "The learned potential PET-MAD began 18 scans and 40 guesses with the bonds half made, and refined the lowest, which it also tried at 24 other places. Another learned potential climbed from 32 copies of the lowest tops. DFT tried 4 of the lowest paths, and a lower one may exist. Moves between sites and conformers are taken to be faster than the step. One calculator jumped between all these structures, which is the likely cause of any warning on its trajectory's energy.", "known_errors": ["Against 15 barriers of small molecules on Ru, Rh, Ir and NiAl, derived from measurements (three are those of functionals that match molecular beams, one of them RPBE), the mean absolute error was 0.41 eV (46% of the mean size) in rev-vdW-DF2, 0.50 (55%) in r²SCAN+rVV10, 0.35 (39%) in optB88-vdW and 0.16 (18%) in RPBE. On average rev-vdW-DF2 put the 7 from the gas 0.56 eV (77%) too low, the 5 splittings on the surface 0.29 eV (31%) too low and the 3 recombinations 0.28 eV (22%) too high. In rev-vdW-DF2, 29 differences between them of over 0.2 eV (0.87 on average) were 58% off, and 86% had the right sign. So rev-vdW-DF2 missed our pass mark (0.2 eV and 25%, with differences under 50% off and 85% right in sign). RPBE met it. Trends between faces are barely tested. No measured case had a halogen, a precursor or a large ligand, or was on Mo or a silicide.", "A random 162 steps were searched again on PET-MAD alone, about three times as hard and from another seed. In rev-vdW-DF2 its top was over 0.1 eV lower (about 14% of a typical barrier) in 24, and that much higher in 11. Only 10 of the lower ones were converged saddles that lead to the products, and those were at most 0.5 eV lower.", "As a test of the program alone, VASP made r²SCAN+rVV10 single points on the same structures for 1099 steps of smaller fragments without spin. Its barriers differed from our DFT code's by a mean 0.004 eV (0.6% of their mean size), and by at most 0.03."], "outcome": "The top is a saddle that was converged on DFT's forces, with a negative curvature along its mode. DFT relaxations from its two sides gave the structures before and after it. Those could stop at 0.05 eV/Å, so either may be a shelf and no true minimum.", "top_above_the_reactants_eV": {"rev-vdW-DF2": 0.91, "r²SCAN+rVV10": 0.99, "optB88-vdW": 0.92, "RPBE": 1.0, "range": "0.09 eV, 9% of their mean size (0.08 eV without RPBE)"}, "top_above_the_free_molecule_eV": {"rev-vdW-DF2": -0.34, "r²SCAN+rVV10": -0.42, "optB88-vdW": -0.32, "RPBE": 0.27, "range": "0.69 eV, 204% of their mean size (0.10 eV without RPBE)", "signs": "differ, but only by RPBE's"}, "reaction_energy_eV": {"rev-vdW-DF2": -0.46, "r²SCAN+rVV10": -0.49, "optB88-vdW": -0.54, "RPBE": -0.5, "range": "0.08 eV, 16% of their mean size (0.08 eV without RPBE)", "signs": "agree"}, "rates": {"about": "By transition-state theory, at kT/h over the highest in free energy of the top and the two sides, with no tunnelling, diffusion or count of equivalent paths. Where two fragments meet, a constant is per site, and is to be multiplied by both coverages. The adsorbate's atoms vibrate harmonically on a rigid slab, with imaginary modes and those under 50 cm⁻¹ raised to that, which understates the entropy of what is loosely bound.", "°C": [200, 300, 400], "forward": {"rev-vdW-DF2_zero_point_change_to_the_top_eV": -0.22, "rev-vdW-DF2_prefactor_over_the_top_at_300_°C_per_s": "3.0e+12", "log10_rate_constant_per_s": {"rev-vdW-DF2": [5.1, 6.4, 7.4], "r²SCAN+rVV10": [4.3, 5.8, 6.8], "optB88-vdW": [5.0, 6.3, 7.3], "RPBE": [4.2, 5.7, 6.7], "range": [0.9, 0.7, 0.7], "range_without_RPBE": [0.8, 0.6, 0.6]}}, "backward": {"rev-vdW-DF2_zero_point_change_to_the_top_eV": -0.05, "rev-vdW-DF2_prefactor_over_the_top_at_300_°C_per_s": "1.4e+12", "log10_rate_constant_per_s": {"rev-vdW-DF2": [-1.9, 0.5, 2.3], "r²SCAN+rVV10": [-3.1, -0.4, 1.4], "optB88-vdW": [-2.9, -0.3, 1.6], "RPBE": [-3.3, -0.6, 1.3], "range": [1.4, 1.1, 1.0], "range_without_RPBE": [1.2, 0.9, 0.9]}}, "from_the_gas": {"about": "Of an ideal gas that is trapped at every collision, and then either leaves or takes this step, on 15 sites a nm².", "collisions_per_site_and_s_at_10_Pa": [14000.0, 13000.0, 12000.0], "log10_chance_per_collision": {"rev-vdW-DF2": [-0.1, -0.3, -0.5], "r²SCAN+rVV10": [0.0, -0.1, -0.2], "optB88-vdW": [-0.1, -0.3, -0.6], "RPBE": [-5.7, -5.3, -5.0], "range": [5.7, 5.2, 4.8], "range_without_RPBE": [0.1, 0.2, 0.4]}}}, "in_rev-vdW-DF2": {"apart": {"CH3NH2*": "N to 1 Si", "CH3NH*": "N to 1 Si", "H*": "H to 1 Si"}, "along_the_path": {"before": {"eV_against_the_top_on_the_structures_mesh": -0.89, "parting_N5–H6_Å": 1.03, "bonded": "N to 1 Si"}, "top": {"eV_against_the_top_on_the_structures_mesh": 0.0, "parting_N5–H6_Å": 1.5, "bonded": "N to 1 Si; H to 1 Si"}, "after": {"eV_against_the_top_on_the_structures_mesh": -0.8, "parting_N5–H6_Å": 3.1, "bonded": "N to 1 Si; H to 2 Si"}}, "at_the_top": {"bonds_to_the_slab_Å": {"N5–Si(s)": [1.82], "H6–Si(s)": [1.74]}, "own_bonds_Å": {"C1–H2": 1.1, "C1–H3": 1.1, "C1–H4": 1.1, "C1–N5": 1.47, "N5–H7": 1.02}, "bader_charge_e": -0.59, "bader_charges_e": {"C1": 0.32, "H2": 0.02, "H3": 0.03, "H4": 0.01, "N5": -1.32, "H6": -0.02, "H7": 0.37}, "work_function_eV": {"clean": 4.58, "with_it": 4.0}, "largest_move_of_a_slab_atom_Å": 0.39, "wavenumbers_cm-1": "1125i 80 85 137 246 343 501 639 884 1021 1039 1065 1112 1301 1400 1432 1452 2925 2985 3011 3397", "structure_Å": "C1 0.00 0.00 2.65; H2 -0.43 0.57 3.48; H3 -0.81 -0.54 2.13; H4 0.71 -0.74 3.05; N5 0.63 0.90 1.68; H6 -0.47 1.53 0.88; H7 1.22 1.63 2.12; Si(s) 1.25 0.38 0.05; Si(s) -1.58 1.35 -0.44"}}, "notes": ["No barrier was sought between the gas and its adsorbed state."], "run_times": ["a search for a fragment's poses with the learned potential PET-MAD (91 atoms): 268 s on 16 vCPUs (AMD EPYC).", "a search for a step's saddles with the learned potential PET-MAD (91 atoms): 538 s on 16 vCPUs (AMD EPYC).", "rev-vdW-DF2 search for a saddle and its ends in our DFT code, with the learned potential PET-MAD choosing the steps, 2 runs (91 atoms): 497 to 782 s each on 16 vCPUs (AMD EPYC).", "rev-vdW-DF2 relaxation of a slab in our DFT code (84 atoms): 23 s on 16 vCPUs (AMD EPYC).", "rev-vdW-DF2 single point on a slab in our DFT code, with a search for lower electronic states, 3 runs (84 to 91 atoms): 16 to 279 s each on 16 vCPUs (AMD EPYC).", "r²SCAN+rVV10 single point on a slab in our DFT code, with a search for lower electronic states, 2 runs (84 to 91 atoms): 92 to 153 s each on 16 vCPUs (AMD EPYC).", "optB88-vdW single point on a slab in our DFT code, with a search for lower electronic states, 2 runs (84 to 91 atoms): 29 to 51 s each on 16 vCPUs (AMD EPYC).", "RPBE single point on a slab in our DFT code, with a search for lower electronic states, 2 runs (84 to 91 atoms): 41 to 47 s each on 16 vCPUs (AMD EPYC).", "searches for saddles and their ends with a learned potential, and not DFT (91 atoms): 23 s on one shared H100.", "rev-vdW-DF2 force constants of an adsorbate by finite differences in our DFT code, 2 runs (91 atoms): 301 to 469 s each on 16 vCPUs (AMD EPYC)."]}